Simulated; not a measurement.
{"formula": "Ru3Rh", "space_group": "Pmmn", "property": "optical response and colour of a metal", "method": {"name": "r²SCAN", "program": "dft", "known_error": "In our tests on 21 metals, its reflectance near 633 nm missed the measured one by 4 percentage points in the median, but by 19 to 28 in copper, TiN and AuAl₂, and in an earlier test by 38 in VN."}, "notes": ["The spectrum is that of independent particles, without local fields or spin–orbit coupling. The free electrons' damping isn't calculated, but taken as 0.1 eV. The transitions between bands are smeared by 0.1 eV, and their lifetimes, which would smooth peaks and dips, are left out.", "A reflectance is a flat surface's at normal incidence, and the colour is that of its mirror reflection in daylight. They and ε are means over polarisations. The film is free-standing and has that mean ε, and the sunlight is AM1.5G. The sphere is far smaller than the wavelength, and a value for a range is a mean over photon energy. The dip is the lowest clear local minimum from 390 to 750 nm, and its place is only rough.", "The lowest plasmon is taken as the first energy at which ε₁ rises through zero with an ε₂ under 2, or under 5 if that zero is sharp. The strongest peak of energy loss can lie far higher. Over 8 eV ε₁ often grazes zero, so the plasmon can be many eV wide, and another zero could have counted. Its energy hasn't been tested against measurement."], "values": {"unscreened_plasma_energy_of_free_electrons_eV": 7.33, "least_unscreened_plasma_energy_over_polarisations_eV": 6.97, "polarisation_of_plasmon_and_onset": "none, as they are those of the mean ε", "lowest_plasmon_eV": 10.33, "interband_onset_eV": null, "reflectance_percent": {"450 nm": 73, "550 nm": 73, "633 nm": 70, "650 nm": 70}, "permittivity_at_633_nm": {"ε1": -2.4, "ε2": 57}, "dip_in_reflectance": {"wavelength_nm": 720, "reflectance_percent": 69}, "interband_ε2": {"0.5 eV": 105, "0.75 eV": 72, "1 eV": 48, "1.25 eV": 49, "1.5 eV": 51, "2 eV": 56, "3 eV": 35, "5 eV": 7.8}, "plasmonic_quality_−ε1/ε2_at_633_nm": 0.04, "colour_CIELAB": {"L*": 88, "a*": -2, "b*": 0, "C*": 2}, "sunlight_absorbed_by_an_opaque_piece_percent": 26, "daylight_through_a_10_nm_film_percent": 6, "width_of_hyperbolic_range_eV": 0.0, "absorption_of_a_small_sphere_in_water_um2_per_um3": {"400 to 700 nm": 5.5, "700 to 1350 nm": 2.6}, "mean_interband_ε2_from_800_to_2500_nm": 60}, "structure": {"origin_choice": 2, "cell": {"a": 4.27, "b": 5.408, "c": 4.688}, "sites": [["Ru", "2a", 0.25, 0.25, 0.1693], ["Ru", "4e", 0.25, 0.0003, 0.6664], ["Rh", "2b", 0.25, 0.75, 0.1642]], "relaxed_in": "r²SCAN", "starting_structure": "a calculated one from the Alexandria database"}, "ground_state": {"method": "r²SCAN", "program": "dft", "energy_above_hull_meV_per_atom": 13, "magnetic_order": "none"}, "notes_on_the_results": {"notes": ["The free electrons' plasma energy is 7.33 eV (7.7 along a, 7.3 along b and 7.0 along c). The mean ε₁ first rises through zero at 1.76 eV, but with an ε₂ of 52 that is too damped to count as a plasmon. The lowest zero that is sharp, or has little loss, is the plasmon at 10.33 eV.", "The mean ε₂ of the transitions between bands is already over 1 at 0.3 eV, the lowest energy that is looked at, so no onset is given. A clear window, in which it stays under 1 just above the plasmon, is looked for only where the plasmon lies under 5 eV.", "At 633 nm, by axis, ε is −19 + 48i along a, 7.1 + 59i along b and 5.2 + 63i along c. Depending on the polarisation, it reflects 74% along a, 68% along b and 69% along c, a contrast of 6 points.", "The absorption of a small sphere of it in water has no strong, clear peak between 0.5 and 5 eV, but rises to 33 μm² per μm³ by 5 eV. The sphere's plasmon needs ε₁ near −3.5 and a small ε₂.", "From 1.28 eV to 2.11 eV, ε₁ is negative for one polarisation and positive for another. But to count as hyperbolic it has to be larger in size than ε₂ in both, and no such range is 0.05 eV wide. Within that stretch it comes nearest at 1.76 eV, where ε is −22 + 51i along a, 11 + 52i along b and 12 + 53i along c."]}, "run_times": {"this_property": ["r²SCAN single point with independent-particle optics (8 atoms, 560 k-points, 280-point k-mesh for the optics, 143 bands, k·p interpolation between the k-points): 2.2 min on 4 vCPUs (Intel Xeon)."]}}